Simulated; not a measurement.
{"material": "amorphous SiO₂/largely crystalline HfO₂ with an oxide layer of 75% Tc and 25% Na", "family": "dipole layers between amorphous silica and largely crystalline hafnia", "design": {"dopant": "Na", "codopant": "Tc", "share": 75}, "added_cations_1e14_per_cm2": {"Na": 1.81, "Tc": 5.44}, "method": "Learned potentials made this structure. NEP89 quenched the two films, and PET-MAD relaxed them, and then, with every mass set to 25 u, melted the middle of the stack at 5000 K, held it at 3200 K for 4.5 ps, cooled it to 1400 K in 9 ps and then to 100 K, and relaxed it. r²SCAN at 500 eV (PAW, Γ point, dipole correction) then relaxed it for up to 12 steps, towards 0.12 eV/Å. Atoms tagged 0 stayed where the potentials put them, and those tagged 2 moved as one body. The undoped stacks' and crystalline oxides' values were calculated beforehand in the DFT code, with the same PAW files. A threshold shift is the vacuum step of a blank, which is the same stack with a layer of HfO₂, less this stack's. In trials with Tc alone, no chain of bonds joined the silica to the hafnia in 8 of 11 cells. The shift of such a cell is that of two separate faces with the oxide between them, and not of a bonded gate stack.", "check_against_measurements": "This method missed its check: for six elements, differences between mean shifts were 0.32 V off, where 0.25 was allowed and predicting no change gives 0.44. That supports a large change's direction, and not its size. The other quantities are unchecked. No measured shift was compared for Na. No measured shift was compared for Tc.", "limits": "There is no silicon channel, gate metal or fixed charge, and the layer was put at the interface by hand. The potentials have no explicit long-range electrostatics. PET-MAD's energies favour large dipoles more than r²SCAN's do, so it probably exaggerates differences between layers. The slab's free faces can set its gap. The melt's height is fixed by an assumed volume for each oxide, which the added thickness mostly repeats.", "note": "This is one small glass. Its step scatters from glass to glass by 0.6 to 1.2 V, depending on the layer, so only the mean of many is a prediction. A state's shares are as the DFT code divides it among the atoms, and another division would give other shares.", "zero_of_the_shifts": "The blank only adds HfO₂ to HfO₂, which should shift nothing, yet its vacuum step lies 0.26 ± 0.05 V from that of the stack with no layer, for an unknown cause. So the zero of these shifts is unsure by about that much, and those from the blank were mostly more negative than the measured ones.", "r2SCAN": {"vacuum_step_hafnia_less_silica_eV": 0.245, "slab_gap_eV": 1.785, "highest_filled_state_shares": {"O": 0.95, "Si": 0.0, "Hf": 0.05, "Tc": 0.0, "Na": 0.0}, "lowest_empty_state_shares": {"O": 0.48, "Si": 0.0, "Hf": 0.03, "Tc": 0.49, "Na": 0.0}, "threshold_shift_V": -1.633, "largest_force_left_eV_per_angstrom": 0.253, "dopants": {"Na": {"effective_coordination_number": 4.92, "oxygen_bond_angstrom": 2.416, "share_of_its_oxygens_on_Si": 0.18, "share_of_its_oxygens_on_Hf": 0.45}, "Tc": {"effective_coordination_number": 3.91, "oxygen_bond_angstrom": 1.716, "share_of_its_oxygens_on_Si": 0.0, "share_of_its_oxygens_on_Hf": 0.38}}, "Si_O_Si_bridges": 48, "oxygens_on_one_Si": 0, "O_O_bonds": 0}, "structure_from_the_learned_potentials": {"cell_angstrom": [10.5, 10.5, 31.0], "elements": "O O O Si O O Si Si O O O O O O Si O O Si Si O O O Si O O Si Si Si Si O O O Si Si O O O O O O O O O Si O Si O O O O O O Si Si Si O Si O Si O Si O O Si O Si Si O O O O O O O Hf O O O Hf O O O Hf O O O O Hf Hf Hf O Hf Hf Hf O Hf Hf O Hf O Hf Hf O O O Hf Hf O O O O O Hf O O O Hf O O O Hf Hf O Hf O Hf Hf O O O O O O O O O Hf O O O O O O O Tc O O O O O O O Tc O O Na O O Na O O Tc O O O O Tc O O Tc O O O Tc", "tags": "001010111011001110000110000011110101011110001100110011000111111100001100212122211211121222112121112111212212211112122212222121111112221122221212111111111111111111111111111111", "positions_angstrom": [[1.993, 1.491, 8.664], [4.124, 2.274, 7.267], [2.032, 9.154, 12.116], [9.264, 4.665, 5.742], [8.796, 9.174, 10.032], [5.684, 2.677, 5.235], [4.752, 10.104, 9.277], [3.636, 3.842, 11.014], [7.983, 1.085, 9.927], [8.797, 4.752, 7.297], [7.299, 8.154, 11.93], [0.95, 5.724, 9.474], [2.145, 7.383, 7.727], [10.11, 0.345, 8.419], [6.266, 5.186, 10.368], [9.977, 8.444, 12.231], [3.548, 3.55, 9.45], [0.971, 0.713, 7.656], [4.201, 2.12, 5.661], [4.209, 0.537, 5.299], [8.827, 8.846, 5.752], [3.865, 2.505, 11.902], [8.658, 10.422, 9.008], [0.707, 1.694, 6.373], [6.186, 9.282, 5.731], [2.077, 8.446, 6.494], [9.853, 7.606, 6.062], [4.667, 9.713, 6.12], [4.882, 1.318, 11.509], [4.597, 8.007, 11.823], [7.522, 4.874, 11.339], [6.532, 4.485, 8.932], [0.854, 7.152, 8.691], [8.841, 3.969, 11.09], [7.365, 2.613, 7.366], [4.929, 4.775, 11.178], [4.688, 10.034, 7.708], [3.431, 9.437, 9.956], [1.37, 6.685, 11.927], [0.823, 8.25, 9.903], [4.201, 0.04, 12.257], [10.065, 7.369, 7.688], [2.804, 2.816, 5.088], [7.881, 3.848, 8.284], [4.862, 1.105, 9.893], [7.896, 1.328, 11.538], [1.689, 9.894, 7.099], [1.978, 3.761, 7.365], [10.139, 4.765, 11.55], [6.128, 6.747, 10.044], [3.549, 8.567, 5.819], [7.71, 10.076, 7.755], [3.547, 9.216, 11.565], [1.036, 5.367, 11.07], [2.926, 2.761, 8.234], [8.186, 3.61, 5.069], [1.425, 3.113, 5.98], [5.988, 9.307, 9.968], [8.611, 9.056, 11.648], [8.451, 0.028, 12.292], [6.007, 8.034, 10.979], [8.773, 2.607, 11.951], [6.37, 1.62, 11.991], [0.886, 8.155, 11.526], [9.304, 6.249, 5.326], [7.235, 2.443, 5.744], [7.643, 9.903, 6.145], [7.726, 0.898, 5.453], [8.895, 3.572, 9.518], [2.217, 4.373, 11.485], [0.268, 4.088, 5.409], [0.856, 7.983, 5.51], [8.337, 4.79, 25.878], [9.402, 8.267, 22.352], [1.793, 3.037, 25.502], [6.399, 10.147, 21.297], [8.335, 1.29, 25.874], [0.322, 10.038, 24.117], [9.708, 8.287, 24.403], [1.004, 2.569, 21.384], [9.444, 9.972, 20.16], [0.32, 3.039, 24.115], [5.494, 8.318, 20.496], [1.038, 5.603, 18.414], [10.219, 9.805, 15.675], [3.044, 10.045, 23.919], [1.976, 4.975, 21.075], [1.794, 10.038, 25.504], [1.794, 6.536, 25.498], [7.044, 6.537, 25.506], [2.985, 4.036, 17.764], [2.892, 3.11, 21.814], [4.46, 8.29, 24.401], [9.426, 8.182, 19.183], [3.088, 8.29, 25.87], [8.287, 9.872, 21.819], [8.471, 6.458, 21.801], [4.206, 9.766, 19.89], [7.041, 3.037, 25.503], [4.57, 8.083, 22.271], [7.964, 3.282, 21.836], [2.305, 9.093, 19.242], [0.645, 1.289, 25.93], [0.596, 8.556, 18.385], [3.088, 4.787, 25.869], [9.708, 1.288, 24.403], [10.254, 1.47, 20.156], [5.897, 8.291, 25.931], [5.57, 3.037, 24.113], [7.193, 3.084, 17.043], [9.125, 1.258, 22.041], [4.566, 6.566, 20.21], [5.1, 1.069, 20.57], [3.046, 6.539, 23.915], [2.979, 7.41, 18.069], [5.572, 6.539, 24.116], [4.455, 1.287, 24.403], [0.647, 4.79, 25.928], [7.093, 5.071, 21.672], [8.296, 10.038, 23.92], [7.043, 10.038, 25.503], [9.706, 4.788, 24.403], [8.338, 8.288, 25.876], [2.341, 2.084, 18.318], [0.647, 8.285, 25.929], [3.245, 6.555, 21.702], [0.231, 4.555, 20.247], [4.248, 1.241, 15.137], [0.709, 2.994, 18.898], [3.63, 2.468, 19.901], [9.67, 4.799, 22.22], [8.294, 6.538, 23.92], [0.322, 6.537, 24.109], [5.896, 4.788, 25.928], [6.448, 2.465, 20.964], [9.114, 3.238, 20.215], [4.459, 4.788, 24.399], [5.894, 1.287, 25.929], [3.041, 3.033, 23.916], [3.087, 1.289, 25.878], [4.151, 4.691, 22.284], [8.292, 3.041, 23.919], [2.084, 7.954, 20.792], [5.574, 10.039, 24.11], [3.72, 10.3, 15.86], [10.038, 7.116, 15.322], [1.503, 1.928, 16.409], [6.052, 1.1, 18.612], [7.123, 5.626, 18.541], [10.494, 4.31, 15.924], [4.952, 9.158, 15.853], [7.259, 0.444, 16.241], [2.526, 5.768, 17.526], [9.67, 6.353, 20.098], [5.86, 8.09, 18.304], [5.504, 4.505, 20.123], [4.673, 5.721, 17.233], [2.452, 9.712, 14.897], [2.273, 1.035, 13.318], [9.293, 1.935, 15.396], [8.94, 1.27, 18.365], [7.4, 1.492, 17.547], [3.153, 0.126, 17.548], [2.142, 5.945, 15.921], [6.901, 6.688, 15.993], [8.485, 8.3, 17.456], [9.166, 8.491, 15.731], [7.559, 7.96, 20.621], [0.891, 2.75, 13.793], [6.163, 6.566, 17.497], [1.485, 0.538, 19.463], [4.122, 1.481, 22.252], [7.988, 8.74, 14.56], [0.271, 2.744, 15.389]]}, "structure_after_r2SCAN": {"cell_angstrom": [10.5, 10.5, 31.0], "elements": "O O O Si O O Si Si O O O O O O Si O O Si Si O O O Si O O Si Si Si Si O O O Si Si O O O O O O O O O Si O Si O O O O O O Si Si Si O Si O Si O Si O O Si O Si Si O O O O O O O Hf O O O Hf O O O Hf O O O O Hf Hf Hf O Hf Hf Hf O Hf Hf O Hf O Hf Hf O O O Hf Hf O O O O O Hf O O O Hf O O O Hf Hf O Hf O Hf Hf O O O O O O O O O Hf O O O O O O O Tc O O O O O O O Tc O O Na O O Na O O Tc O O O O Tc O O Tc O O O Tc", "tags": "001010111011001110000110000011110101011110001100110011000111111100001100212122211211121222112121112111212212211112122212222121111112221122221212111111111111111111111111111111", "positions_angstrom": [[1.993, 1.491, 8.664], [4.124, 2.274, 7.267], [2.046, 9.103, 12.142], [9.264, 4.665, 5.742], [8.812, 9.151, 10.03], [5.684, 2.677, 5.235], [4.753, 10.145, 9.282], [3.659, 3.905, 10.977], [8.016, 1.076, 9.938], [8.797, 4.752, 7.297], [7.305, 8.256, 11.982], [0.939, 5.709, 9.448], [2.145, 7.383, 7.727], [10.11, 0.345, 8.419], [6.265, 5.266, 10.335], [9.994, 8.331, 12.212], [3.582, 3.54, 9.431], [0.971, 0.713, 7.656], [4.201, 2.12, 5.661], [4.209, 0.537, 5.299], [8.827, 8.846, 5.752], [4.053, 2.648, 11.917], [8.664, 10.405, 9.016], [0.707, 1.694, 6.373], [6.186, 9.282, 5.731], [2.077, 8.446, 6.494], [9.853, 7.606, 6.062], [4.667, 9.713, 6.12], [4.926, 1.352, 11.503], [4.627, 8.104, 11.828], [7.461, 4.843, 11.336], [6.545, 4.548, 8.904], [0.854, 7.152, 8.691], [8.808, 3.978, 11.1], [7.365, 2.613, 7.366], [4.854, 4.964, 11.061], [4.688, 10.034, 7.708], [3.434, 9.505, 9.979], [1.437, 6.632, 11.888], [0.848, 8.233, 9.908], [4.139, 0.151, 12.265], [10.065, 7.369, 7.688], [2.804, 2.816, 5.088], [7.881, 3.848, 8.284], [4.872, 1.156, 9.885], [7.963, 1.301, 11.555], [1.689, 9.894, 7.099], [1.978, 3.761, 7.365], [10.095, 4.814, 11.525], [6.238, 6.839, 10.062], [3.549, 8.567, 5.819], [7.71, 10.076, 7.755], [3.536, 9.288, 11.597], [1.024, 5.335, 11.043], [2.926, 2.761, 8.234], [8.186, 3.61, 5.069], [1.425, 3.113, 5.98], [6.004, 9.371, 9.966], [8.673, 9.047, 11.661], [8.616, 0.035, 12.28], [6.038, 8.118, 11.003], [8.772, 2.624, 11.962], [6.425, 1.501, 12.007], [0.928, 8.109, 11.534], [9.304, 6.249, 5.326], [7.235, 2.443, 5.744], [7.643, 9.903, 6.145], [7.726, 0.898, 5.453], [8.873, 3.57, 9.526], [2.176, 4.282, 11.422], [0.268, 4.088, 5.409], [0.856, 7.983, 5.51], [8.026, 4.536, 26.177], [9.075, 8.017, 22.641], [1.482, 2.784, 25.801], [6.093, 9.887, 21.556], [8.024, 1.037, 26.173], [0.01, 9.785, 24.416], [9.397, 8.034, 24.702], [0.719, 2.301, 21.683], [9.132, 9.739, 20.464], [0.008, 2.786, 24.414], [5.179, 8.062, 20.753], [0.703, 5.352, 18.686], [10.196, 9.742, 16.305], [2.733, 9.792, 24.218], [1.655, 4.736, 21.394], [1.482, 9.785, 25.803], [1.483, 6.283, 25.797], [6.733, 6.284, 25.805], [2.88, 3.956, 18.32], [2.598, 2.868, 22.124], [4.149, 8.036, 24.699], [9.079, 7.936, 19.504], [2.777, 8.037, 26.169], [7.974, 9.632, 22.122], [8.15, 6.201, 22.1], [3.902, 9.522, 20.127], [6.729, 2.784, 25.802], [4.296, 7.823, 22.547], [7.662, 3.022, 22.136], [1.982, 8.835, 19.587], [0.334, 1.036, 26.229], [0.276, 8.27, 18.757], [2.777, 4.534, 26.168], [9.396, 1.035, 24.702], [9.969, 1.222, 20.467], [5.585, 8.038, 26.23], [5.258, 2.784, 24.411], [6.985, 2.803, 17.174], [8.832, 1.006, 22.355], [4.221, 6.326, 20.474], [4.802, 0.816, 20.868], [2.735, 6.286, 24.213], [2.652, 7.196, 18.352], [5.261, 6.286, 24.415], [4.144, 1.034, 24.702], [0.336, 4.537, 26.227], [6.788, 4.805, 21.948], [7.984, 9.785, 24.218], [6.732, 9.785, 25.802], [9.394, 4.535, 24.702], [8.027, 8.035, 26.175], [2.067, 1.909, 18.648], [0.336, 8.032, 26.228], [2.948, 6.304, 22.002], [-0.084, 4.322, 20.559], [4.347, 1.236, 15.559], [0.428, 2.782, 19.194], [3.336, 2.215, 20.218], [9.357, 4.554, 22.519], [7.983, 6.285, 24.219], [0.011, 6.284, 24.408], [5.584, 4.535, 26.226], [6.163, 2.187, 21.257], [8.824, 2.978, 20.522], [4.148, 4.534, 24.697], [5.583, 1.034, 26.228], [2.73, 2.78, 24.214], [2.775, 1.036, 26.177], [3.853, 4.444, 22.573], [7.98, 2.788, 24.218], [1.773, 7.739, 21.141], [5.263, 9.786, 24.409], [3.495, 10.34, 16.048], [10.09, 7.066, 15.792], [1.398, 2.125, 16.642], [5.744, 0.936, 18.842], [6.687, 5.337, 18.654], [9.969, 4.19, 16.131], [4.47, 8.977, 15.986], [7.069, 0.146, 16.536], [2.214, 5.546, 17.856], [9.338, 6.093, 20.392], [5.572, 7.872, 18.535], [5.201, 4.266, 20.373], [4.339, 5.686, 17.185], [2.237, 10.167, 14.918], [2.741, 1.795, 13.773], [9.305, 1.651, 15.468], [8.644, 1.068, 18.652], [7.127, 1.252, 17.8], [2.861, 0.065, 17.712], [1.856, 5.522, 16.231], [6.687, 6.609, 16.18], [8.235, 8.139, 17.722], [9.16, 8.423, 16.134], [7.243, 7.697, 20.9], [0.796, 2.916, 14.01], [5.848, 6.401, 17.619], [1.2, 0.312, 19.7], [3.833, 1.225, 22.546], [8.166, 8.7, 14.806], [0.091, 2.734, 15.57]]}, "run_times": ["melt and quench of 2 cells with the learned potential PET-MAD, 64 runs (174 atoms): 2,402 to 5,936 s each on 4 vCPUs (AMD EPYC, Intel Xeon).", "r²SCAN relaxation, 128 runs (174 atoms): 200 to 1,229 s each on 16 vCPUs (AMD EPYC, Intel Xeon).", "HSE06 single point, 3 runs (174 atoms): 1,116 to 1,695 s each on 16 vCPUs (Intel Xeon)."]}